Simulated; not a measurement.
{"fragment": "Sc(CH3NC(CH3)NCH2)(Me-amd)", "formula": "ScC8H17N4", "abbreviations": {"Me-amd": "N,N'-dimethylacetamidinate, C4H9N2"}, "face": "Al₃Sc(111)", "about": "Part of a network of reactions for the thermal atomic layer deposition of Al3Sc on itself. The slab was cut from the crystal at rev-vdW-DF2's lattice (a = 4.094 Å), and is 7.3 Å thick, with its lowest 50% of atoms held and Al and Sc outermost. In rev-vdW-DF2 it had the lowest surface energy of 9 endings of 5 low-index faces that aren't polar, each in its smallest cell, at chemical potentials midway between those of the film's equilibria with its two neighbouring solids. In rev-vdW-DF2's tests of this slab with Cl, CO and an adatom, a finer k-mesh than the energies' moved an energy of adsorption by up to 0.03 eV (2.3%), a wider cell (where the site was the same) by 0.04 eV (2.8%), and more held layers by 0.11 eV (7.6%), where the percentages are of those energies' mean size.", "method": "Plane-wave PAW DFT. rev-vdW-DF2 made the structures and vibrations, from starts that learned potentials proposed, and r²SCAN+rVV10, optB88-vdW and RPBE are single points on those structures. optB88-vdW is close kin to rev-vdW-DF2, so their agreement shows little, and RPBE has no dispersion, so it binds large fragments too weakly. A star marks what is adsorbed. Each fragment is alone in its cell on a clean face, where a film that grows is crowded and rough. Energies are electronic, with no zero-point energy unless they say so. The slab is Al84Sc28, with its lowest 56 atoms held, in a cell of 2.03 nm² by 25 Å, with a dipole correction. Its k-mesh is 2×2 shifted for structures and 2×2 shifted for energies, which are extrapolated from a Gaussian smearing of 0.2 eV. Each energy had a search for lower electronic states. rev-vdW-DF2's also tested for a magnet, and the other methods have spin only where it found one. Free molecules and solids were relaxed in rev-vdW-DF2 too, in cells and meshes of their own, and each method has one cutoff for them and the slab. Atoms count as bonded within 1.22 times the sum of their covalent radii plus 0.1 Å, and hollows of different stacking aren't told apart. Wavenumbers are with the slab held still, so by the reduced mass the stretch of a bond to one of its atoms is too low, by up to about half where that atom is much the lighter.", "search": "The learned potential PET-MAD relaxed 112 starts, which were made by docking it at random sites. It then tried 96 changes to the lowest. Another learned potential relaxed 144 more starts. DFT relaxed 4 of the proposed structures.", "known_errors": ["Against 9 binding energies of H, O and small molecules on Ru, Rh and Ir, derived from measurements, the mean absolute error was 0.33 eV (29% of the mean size) in rev-vdW-DF2, 0.49 (43%) in r²SCAN+rVV10, 0.33 (29%) in optB88-vdW and 0.29 (25%) in RPBE. In rev-vdW-DF2, all of them were too strong. RPBE's error is mostly that of NH₃ and two alkanes, which it binds too weakly or not at all. In rev-vdW-DF2, 7 differences between them of over 0.2 eV (0.61 on average) were 25% off, and 100% had the right sign. So rev-vdW-DF2 missed our pass mark (0.2 eV and 25%, with differences under 50% off and 85% right in sign). Trends between faces are barely tested. No measured case had a halogen, a precursor or a large ligand, or was on Mo or a compound.", "In all 26 whole reactions that were checked against tabulated enthalpies (of metal halides, carbonyls and RuO₄), all four methods put the way from the gaseous precursor to the film too far uphill, by a mean 1.6 to 1.9 eV a molecule (47% to 57% of the mean size). Their spread doesn't show this error, and how it's shared among the steps is unknown.", "A random 75 early fragments were searched again, about three times as hard and from another seed. In rev-vdW-DF2 that found a state over 0.1 eV lower (3% of a mean formation energy) in 6 of them, by at most 0.8 eV. The larger ones among them had had about 50 to 65 starts on PET-MAD, where later ones have 112."], "formation_energy_eV": {"reaction": "Sc(solid) + 8 CH4(g) + 4 NH3(g) → Sc(CH3NC(CH3)NCH2)(Me-amd)* + 13.5 H2(g)", "rev-vdW-DF2": 4.72, "r²SCAN+rVV10": 5.7, "optB88-vdW": 4.33, "RPBE": 8.19, "range": "3.86 eV, 67% of their mean size (1.37 eV without RPBE)", "signs": "agree"}, "in_rev-vdW-DF2": {"bonded": "Sc to 2 Al and 1 Sc; C to 1 Al and 1 Sc; N to 1 Sc", "bonds_to_the_slab_Å": {"Sc1–Al(s)": [2.9, 3.06], "Sc1–Sc(s)": [3.26], "C2–Al(s)": [2.22], "C2–Sc(s)": [2.52], "N5–Sc(s)": [2.17]}, "own_bonds_Å": {"Sc1–N5": 2.38, "C2–N5": 1.46, "Sc1–C6": 2.66, "N5–C6": 1.36, "C6–C7": 1.5, "Sc1–N11": 2.14, "C6–N11": 1.32, "N11–C12": 1.45, "Sc1–N20": 2.15, "C16–N20": 1.45, "Sc1–C21": 2.51, "N20–C21": 1.34, "C21–C22": 1.5, "Sc1–N26": 2.13, "C21–N26": 1.34, "N26–C27": 1.45}, "bader_charge_e": -0.22, "bader_charges_e": {"Sc1": 1.75, "C2": -0.29, "N5": -1.26, "C6": 0.98, "C7": 0.0, "N11": -1.22, "C12": 0.35, "C16": 0.35, "N20": -1.22, "C21": 0.95, "C22": 0.0, "N26": -1.2, "C27": 0.36}, "work_function_eV": {"clean": 4.43, "with_it": 3.58}, "d_band_centre_of_the_bonded_atoms_when_clean_eV": 1.96, "largest_move_of_a_slab_atom_Å": 0.22, "wavenumbers_cm-1": "37 45 48 53 62 78 87 90 93 102 125 139 144 150 162 172 177 212 231 241 253 273 293 301 338 351 386 431 514 535 540 558 563 593 647 787 796 918 936 1000 1001 1008 1049 1074 1076 1082 1085 1110 1121 1133 1158 1162 1197 1334 1339 1363 1370 1390 1391 1396 1409 1413 1414 1424 1432 1439 1440 1446 1449 1452 1456 1486 1514 2876 2878 2892 2909 2917 2923 2926 2931 2959 2960 2992 3001 3002 3005 3013 3060 3064", "poses_and_their_eV_above_it_on_the_structures_mesh": [["Sc to 2 Al and 1 Sc; C to 1 Al and 1 Sc; N to 1 Sc", 0.0], ["Sc to 3 Al and 1 Sc; C to 1 Al and 1 Sc; N to 1 Sc", 0.02]], "structure_Å": "Sc1 0.00 0.00 2.43; C2 1.66 -3.22 1.92; H3 2.58 -2.83 2.39; H4 1.45 -4.22 2.32; N5 0.55 -2.30 2.14; C6 -0.42 -2.55 3.06; C7 -0.52 -3.86 3.77; H8 0.40 -4.07 4.33; H9 -1.37 -3.89 4.46; H10 -0.64 -4.68 3.03; N11 -1.24 -1.53 3.27; C12 -2.42 -1.61 4.12; H13 -2.18 -1.89 5.16; H14 -3.14 -2.34 3.72; H15 -2.91 -0.63 4.13; C16 -0.85 3.05 3.73; H17 -0.43 3.86 3.10; H18 -1.89 2.91 3.40; H19 -0.87 3.40 4.77; N20 -0.13 1.80 3.59; C21 1.19 1.71 3.83; C22 2.05 2.88 4.21; H23 2.77 2.60 4.99; H24 2.64 3.20 3.33; H25 1.46 3.74 4.56; N26 1.70 0.49 3.62; C27 3.12 0.24 3.75; H28 3.46 0.37 4.79; H29 3.33 -0.80 3.45; H30 3.73 0.89 3.10; Sc(s) 0.50 -2.10 -0.02; Al(s) 1.06 0.79 -0.16; Al(s) -1.76 -0.18 -0.06; Al(s) 2.66 -3.92 0.07"}, "run_times": ["a search for a fragment's poses with the learned potential PET-MAD (142 atoms): 1,762 s on 16 vCPUs (AMD EPYC).", "relaxations with a learned potential, and not DFT (142 atoms): 35 s on one shared H100.", "rev-vdW-DF2 relaxation of a slab, 5 runs (112 to 142 atoms): 53 to 716 s each on 16 vCPUs (AMD EPYC).", "rev-vdW-DF2 single point on a slab, with a search for lower electronic states, 4 runs (112 to 142 atoms): 30 to 535 s each on 16 vCPUs (AMD EPYC, Intel Xeon).", "r²SCAN+rVV10 single point on a slab, with a search for lower electronic states, 2 runs (112 to 142 atoms): 126 to 224 s each on 16 vCPUs (AMD EPYC).", "optB88-vdW single point on a slab, with a search for lower electronic states, 2 runs (112 to 142 atoms): 43 to 53 s each on 16 vCPUs (AMD EPYC).", "RPBE single point on a slab, with a search for lower electronic states, 2 runs (112 to 142 atoms): 31 to 50 s each on 16 vCPUs (AMD EPYC).", "rev-vdW-DF2 force constants of an adsorbate by finite differences in the DFT code, 5 runs (142 atoms): 1,132 to 1,325 s each on 16 vCPUs (AMD EPYC)."]}